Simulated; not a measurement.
{"formula": "Cs2PdHg2H4", "space_group": "I4/mmm", "property": "refractive index and optical absorption", "method": {"name": "r²SCAN by independent particles, moved to HSE06's gap, without excitons, local fields, phonons or spin–orbit coupling", "program": "dft", "known_error": "In our tests on 54 crystals with direct gaps over 1.2 eV, it missed the refractive index measured below the gap by 3% on average, while Abbe numbers were about a quarter too high, and absorption near the edge was often only half the measured."}, "notes": ["If p, d or f levels of Hg form a band edge, spin–orbit coupling mixes them, which can shrink the spread between polarisations.", "The onsets share the error of HSE06's gap. In our tests on nine compounds of Pd, Pt or Ir without moments, none an oxide, fluoride or chloride, HSE06 missed the measured gap by 0.3 eV on average, either way.", "Coordinates of k are in the reciprocal axes of the conventional cell.", "The remaining notes are on the crystal's structure and ground state.", "With spin–orbit coupling a gap in r²SCAN is usually too narrow, so it needn't be nearer the real one than the gap without."], "caution": "Some of these results are doubtful; see the notes after them.", "structure": {"cell": {"a": 7.125, "c": 8.621}, "sites": [["Cs", "4d", 0, 0.5, 0.25], ["Pd", "2a", 0, 0, 0], ["Hg", "4e", 0, 0, 0.3229], ["H", "8h", 0.1645, 0.1645, 0]], "relaxed_in": "r²SCAN", "starting_structure": "a calculated one from the Alexandria database"}, "values": {"refractive_index_at_long_wavelengths": 3.33, "electronic_permittivity": 13.7, "refractive_index_at_589_nm": 1.89, "refractive_index_at_589_nm_by_polarisation": {"across c": 2.26, "along c": 1.15}, "birefringence_at_long_wavelengths": 3.431, "birefringence_at_589_nm": 1.107, "abbe_number": null, "onset_of_direct_absorption_at_1_per_μm_eV": 0.86, "onset_above_band_gap_eV": 0.06, "onset_of_direct_absorption_at_10_per_μm_eV": 0.89, "direct_absorption_at_589_nm_per_μm": 31, "efficiency_of_an_ideal_solar_cell_0.5_μm_thick_by_direct_absorption_percent": 24.7}, "ground_state": {"method": "r²SCAN", "program": "dft", "energy_above_hull_meV_per_atom": 54, "magnetic_order": "none"}, "notes_on_the_results": {"notes": ["Every transition is moved up by 0.23 eV, which makes the least direct gap 0.86 eV, as in HSE06. The band gap in HSE06 is 0.80 eV, and without phonons nothing is absorbed between the two.", "The transition across r²SCAN's least direct gap, at a point near k = (0.31, 0.31, 0.5), is allowed: its Kane energy 2|p|²/m is 4.32 eV, as a mean over polarisations (0.03 across c and 13 along c).", "Some polarisation reaches 1 per μm at 0.86 eV, and at 1.11 eV all of them do, a spread of 0.26 eV. By axis, it is first reached at 1.11 eV across c and 0.86 eV along c.", "Up to 8 eV, the mean ε₂, smoothed by 0.1 eV, has peaks of 26 at 1.0 eV, 6.1 at 4.1 eV and 4.3 at 6.5 eV.", "Light of 589 nm lies above the direct gap, so the index there is the real part of a complex one, which we haven't tested and which can change fast with the wavelength. The mean index doesn't rise from 656 nm to 486, where it is 2.36 and 1.74, so it has no Abbe number.", "The mean indices, the absorption, its onsets and the efficiency are from n and k averaged over the three principal polarisations, whose permittivities are the eigenvalues of the complex tensor. The electronic permittivity is the mean of those eigenvalues in the static limit, and so needn't be the mean index squared. At 589 nm the three polarisations have indices of 1.15, 2.26 and 2.26, and coefficients 4πk/λ of 86, 3.6 and 3.6 per μm. Where the polarisations differ much, a real film or powder can be far from their mean, depending on its grains' size and orientation. For the first polarisation, ε₁ is negative, and a flat face would reflect 78% of the light, so the coefficient says how fast light dies away inside the crystal, and not how much of a beam is absorbed. Strong transitions at lower photon energies push at least one polarisation's ε₁ near or below zero there. Local fields and those transitions' lifetimes would move and weaken that resonance, so the values at this wavelength are only rough.", "Sunlight (AM1.5G) offers 54.7 mA/cm² above the band gap of 0.80 eV, of which a film 500 nm thick on a mirror, with no reflection at its front, absorbs 52.2 by direct transitions. With only the radiative loss of a perfect absorber with that gap, a film's efficiency would be 24.7%.", "Spin–orbit coupling, which is left out, narrows the least direct gap by 0.12 eV, and may move the onsets by as much.", "The remaining notes are on the crystal's structure and ground state.", "Without spin–orbit coupling, a narrow gap in r²SCAN of a compound of Sb, Te, Hg or Tl can be too wide as well as too narrow."]}, "run_times": {"this_property": ["HSE06 single point with band energies (9 atoms, 4×4×4 k-mesh, bands at 4 k-points): 19 s on 16 vCPUs (Intel Xeon).", "HSE06 single point (9 atoms, 4×4×4 k-mesh): 6 s on 16 vCPUs (AMD EPYC).", "r²SCAN single point with independent-particle optics (9 atoms, 144 k-points, 72-point k-mesh for the optics, 86 bands, k·p interpolation between the k-points): 44 s on 4 vCPUs (Intel Xeon).", "r²SCAN single point with independent-particle optics (9 atoms, 144 k-points, 1 k-point for the optics, 19 empty bands): 14 s on 4 vCPUs (Intel Xeon).", "Together these used 11 vCPU-minutes."]}}